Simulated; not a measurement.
{"formula": "CuZn2AlSe4", "space_group": "I-42m", "property": "vacancy", "of": {"defect": "Cu vacancy", "charge": 0}, "method": {"name": "r²SCAN supercell, relaxed in a fixed cell", "program": "dft", "known_error": "In 25 pure metals the vacancy's energy was 0.3 eV from the measured one on average and up to 1.1 eV off, and five vacancies other than O's in compounds with a gap were 0.2 to 1.1 eV too low; no alloy or metallic compound was checked, and of magnetic compounds only two oxides, whose O vacancies were 0.3 and 0.9 eV too high."}, "notes": ["It is in a supercell of 64 atoms that repeats every 11.3 Å.", "In the compound the chemical potential of Cu is at most its element's, and wherever it is lower, the vacancy costs less by as much.", "This functional tends to spread holes that may really be localised, with a distortion and a deep level, and no starting structure was made to localise a single one.", "Only the neutral defect was calculated, though in a crystal with a gap a charged one may cost less.", "The remaining notes are on the crystal's structure and ground state.", "r²SCAN puts Cu's and Ag's filled d levels too high, so such a compound's gap is typically 0.6 to 1.1 eV too narrow, and can close."], "caution": "Some of these results are doubtful; see the notes after them.", "values": {"formation_energy_with_its_atom_put_in_its_element_eV": 0.53, "the_same_with_no_atom_moved_eV": 0.72, "element_as": "fcc Cu (space group Fm-3m)", "change_of_net_moment_muB": null}, "structure": {"cell": {"a": 5.633, "c": 11.182}, "sites": [["Cu", "2a", 0, 0, 0], ["Zn", "4d", 0, 0.5, 0.25], ["Al", "2b", 0, 0, 0.5], ["Se", "8i", 0.2485, 0.2485, 0.3781]], "relaxed_in": "r²SCAN", "starting_structure": "a calculated one, made by putting other elements into a structure from the Materials Project or the Crystallography Open Database and relaxing it with the learned potential PET-OMat"}, "ground_state": {"method": "r²SCAN", "program": "dft", "energy_above_hull_meV_per_atom": 0, "magnetic_order": "none"}, "notes_on_the_results": {"notes": ["Relaxing moves the nearest atoms: 4 Se by 0.08 Å inwards.", "It has no moment in this cell, where both spins share an odd number of electrons equally, though a lone vacancy would have at least one unpaired. The crystal's gap in r²SCAN is 1.47 eV, and the vacancy leaves 1.0 holes in the valence band or near it. Electrons or holes crowd the band of so small a cell, and an estimate of that, 0.22 eV, has been taken off the energy. Even so, the vacancy's energy can lie 0.5 eV from a lone one's.", "A learned potential (PET-OMat) gave DFT its first guess, and found no other low minimum by pushing the atoms around this vacancy."]}, "run_times": {"this_property": ["The learned potential PET-OMat, relaxations of a supercell with a vacancy (63 atoms, 1 defect position): 26 s on 16 vCPUs (AMD EPYC).", "r²SCAN relaxation in a fixed cell, 2 runs (9 k-points): 31 s (64 atoms, 4 steps) and 33 s (63 atoms, 5 steps) on 16 vCPUs (AMD EPYC).", "r²SCAN single point, 3 runs (63 atoms): from 26 s (16 k-points) to 43 s (9 k-points, spin-polarised) on 16 vCPUs (AMD EPYC), summing to 1.7 min.", "r²SCAN single point, 3 runs: from 4 s (8 atoms, 72 k-points) to 53 s (63 atoms, 9 k-points) on 4 vCPUs, summing to 69 s.", "Together these used 56 vCPU-minutes.", "Its runs, timed or not, include those on the perfect crystal, but not any shared ones behind its element's energy."]}}